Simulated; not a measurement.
{"formula": "Mn6O7F5", "space_group": "P1", "property": "band gap", "method": {"name": "HSE06, without phonons or spin–orbit coupling", "program": "dft", "known_error": "In our tests on 44 magnetic insulators of 3d metals, HSE06 missed the measured gap, mostly an edge of absorption, by 0.7 eV on average, and was usually too wide."}, "notes": ["Whether the gap is direct is judged in the zone of the magnetic cell, which is twice as large as the crystal's primitive cell and folds its bands.", "Excitations within a partly filled d shell can absorb light far below this gap.", "The remaining notes are on the crystal's structure and ground state.", "r²SCAN+U can choose the wrong magnetic order, or give one to a crystal that really has none."], "structure": {"cell": {"a": 4.747, "b": 5.646, "c": 7.511, "alpha": 83.87, "beta": 85.52, "gamma": 81.77}, "sites": [["Mn", "1a", 0, 0, 0], ["Mn", "1a", 0.0057, 0.3449, 0.6627], ["Mn", "1a", 0.5068, 0.1806, 0.3281], ["Mn", "1a", 0.5013, 0.8424, 0.6594], ["Mn", "1a", 0.5304, 0.5279, 0.0031], ["Mn", "1a", 0.997, 0.6782, 0.3201], ["O", "1a", 0.3055, 0.1426, 0.5616], ["O", "1a", 0.3051, 0.8079, 0.8927], ["O", "1a", 0.3196, 0.4825, 0.2274], ["O", "1a", 0.702, 0.5446, 0.7631], ["O", "1a", 0.6975, 0.8806, 0.4293], ["O", "1a", 0.7158, 0.2208, 0.0979], ["O", "1a", 0.8355, 0.7445, 0.0969], ["F", "1a", 0.1854, 0.6449, 0.5458], ["F", "1a", 0.1792, 0.283, 0.8917], ["F", "1a", 0.2015, 0.9937, 0.2024], ["F", "1a", 0.8149, 0.3722, 0.4418], ["F", "1a", 0.8176, 0.037, 0.7852]], "relaxed_in": "r²SCAN+U (U = 1.7 eV on Mn)", "starting_structure": "a calculated one from the Materials Project"}, "values": {"band_gap_eV": 2.98, "gap_type": "indirect, but nearly direct", "least_direct_gap_eV": 3.0, "sizes_of_the_largest_moments_within_atomic_spheres_μB": {"Mn": 3.35}}, "ground_state": {"method": "r²SCAN+U", "program": "dft", "energy_above_hull_meV_per_atom": 28, "band_gap_eV": 1.64, "magnetic_order": "antiferromagnetic"}, "run_times": {"this_property": ["HSE06 single point with band energies (36 atoms, 20 k-points, bands at 8 k-points, spin-polarised): 3.0 min on 16 vCPUs (AMD EPYC)."]}}